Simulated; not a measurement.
{"formula": "CoAuSb2", "space_group": "P-3m1", "property": "optical response and colour of a metal", "method": {"name": "r²SCAN", "program": "dft", "known_error": "In our tests on 21 metals, its reflectance near 633 nm missed the measured one by 4 percentage points in the median, but by 19 to 28 in copper, TiN and AuAl₂, and in an earlier test by 38 in VN."}, "notes": ["The spectrum is that of independent particles, without local fields or spin–orbit coupling. The free electrons' damping isn't calculated, but taken as 0.1 eV. The transitions between bands are smeared by 0.1 eV, and their lifetimes, which would smooth peaks and dips, are left out.", "A reflectance is a flat surface's at normal incidence, and the colour is that of its mirror reflection in daylight. They and ε are means over polarisations. The film is free-standing and has that mean ε, and the sunlight is AM1.5G. The sphere is far smaller than the wavelength, and a value for a range is a mean over photon energy. The dip is the lowest clear local minimum from 390 to 750 nm, and its place is only rough.", "r²SCAN puts the filled d bands of Au too high, so any transitions from them begin too low, in a true metal by some tenths of an eV. These are the figures of the magnetic order that is given, and can change much with that order. The plasma energy and colour can be far off if the moments are false.", "The lowest plasmon is taken as the first energy at which ε₁ rises through zero with an ε₂ under 2, or under 5 if that zero is sharp. The strongest peak of energy loss can lie far higher. Over 8 eV ε₁ often grazes zero, so the plasmon can be many eV wide, and another zero could have counted. Its energy hasn't been tested against measurement.", "The remaining notes are on the crystal's structure and ground state.", "r²SCAN puts the magnetic metals Cr, Fe and Co too low in energy beside many of their compounds, so one that has been made can seem unstable, most of all where that element is among its competing phases.", "r²SCAN can give a metal moments that are too large, or that the real one lacks, and can choose the wrong order."], "caution": "The crystal's structure or ground state is in some doubt; see the notes after the results.", "values": {"unscreened_plasma_energy_of_free_electrons_eV": 5.35, "least_unscreened_plasma_energy_over_polarisations_eV": 4.11, "polarisation_of_plasmon_and_onset": "across c", "lowest_plasmon_eV": 15.98, "interband_onset_eV": null, "reflectance_percent": {"450 nm": 51, "550 nm": 52, "633 nm": 56, "650 nm": 57}, "permittivity_at_633_nm": {"ε1": -2.2, "ε2": 21}, "dip_in_reflectance": {"wavelength_nm": 480, "reflectance_percent": 49}, "interband_ε2": {"0.5 eV": 40, "0.75 eV": 34, "1 eV": 29, "1.25 eV": 27, "1.5 eV": 28, "2 eV": 20, "3 eV": 20, "5 eV": 7.1}, "plasmonic_quality_−ε1/ε2_at_633_nm": 0.11, "colour_CIELAB": {"L*": 78, "a*": 3, "b*": 2, "C*": 4}, "sunlight_absorbed_by_an_opaque_piece_percent": 40, "daylight_through_a_10_nm_film_percent": 24, "width_of_hyperbolic_range_eV": 0.0, "absorption_of_a_small_sphere_in_water_um2_per_um3": {"400 to 700 nm": 13, "700 to 1350 nm": 4.8}, "mean_interband_ε2_from_800_to_2500_nm": 31}, "structure": {"cell": {"a": 4.12, "c": 5.422}, "sites": [["Co", "1a", 0, 0, 0], ["Au", "1b", 0, 0, 0.5], ["Sb", "2d", "1/3", "2/3", 0.1985]], "relaxed_in": "r²SCAN", "starting_structure": "a calculated one, made by putting other elements into a structure from the Materials Project or the Crystallography Open Database and relaxing it with the learned potential PET-OMat"}, "ground_state": {"method": "r²SCAN", "program": "dft", "energy_above_hull_meV_per_atom": 89, "magnetic_order": "ferromagnetic", "kind_of_order_is_decided_in_this_method": false}, "notes_on_the_results": {"notes": ["The free electrons' plasma energy is 5.35 eV (5.9 across c and 4.1 along c). The plasmon is given for light polarised across c, where the crystal conducts best. That polarisation's ε₁ first rises through zero at 2.50 eV, but with an ε₂ of 18 that is too damped to count as a plasmon. The lowest zero that is sharp, or has little loss, is the plasmon at 15.98 eV.", "For light polarised across c, the ε₂ of the transitions between bands is already over 1 at 0.3 eV, the lowest energy that is looked at, so no onset is given. A clear window, in which it stays under 1 just above the plasmon, is looked for only where the plasmon lies under 5 eV.", "At 633 nm, by axis, ε is −3.7 + 20i across c and 0.70 + 21i along c. Depending on the polarisation, it reflects 58% across c and 54% along c, a contrast of 4 points.", "The absorption of a small sphere of it in water has no strong, clear peak between 0.5 and 5 eV, but rises to 75 μm² per μm³ by 5 eV. The sphere's plasmon needs ε₁ near −3.5 and a small ε₂.", "From 0.76 eV to 2.50 eV, ε₁ is negative for one polarisation and positive for another, and that is the widest of several such stretches. But to count as hyperbolic it has to be larger in size than ε₂ in both, and no such range is 0.05 eV wide. Within that stretch it comes nearest at 1.18 eV, where ε is −12 + 30i across c and 10 + 27i along c.", "The remaining notes are on the crystal's structure and ground state.", "The magnetic order is undecided, since the lowest states are too close to rank with confidence."]}, "run_times": {"this_property": ["r²SCAN single point with independent-particle optics (4 atoms, 3,600 k-points, 63 bands, k·p interpolation between the k-points, spin-polarised): 66 s on 16 vCPUs (Intel Xeon)."]}}